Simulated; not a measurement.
{"formula": "C4H8B8N2", "space_group": "C2/c", "property": "Bader charges", "method": {"name": "r²SCAN+rVV10, with Bader's analysis of the density", "program": "our DFT code", "known_error": "In our tests on over 100 crystals, our DFT code's and VASP's mean charges of an element differed by 0.01 e in the median, and by about 0.3 e at most, in perchlorates, where our DFT code's match a calculation with all the electrons."}, "notes": ["Sites are numbered by element in the order of the structure's list, and are given only where an element's atoms differ by 0.05 e or more.", "A Bader charge is not an oxidation state: in a salt it's usually smaller, and in an alloy it also counts how the atoms share the space.", "Our own script averages the atoms' charges, and gives any maximum of the density on a bond between two like atoms of a non-metal or metalloid to those atoms.", "The remaining notes are on the crystal's structure and ground state.", "In a crystal of molecules, the gap in r²SCAN+rVV10 was typically 35 to 45% narrower than by G₀W₀ in our tests."], "values": {"mean_charges_e": {"C": -0.5, "H": -0.58, "B": 1.14, "N": -1.22}, "charges_of_unlike_sites_e": {"C1": -2.0, "C2": 1.01}, "mean_basin_volumes_Å3": {"C": 10.9, "H": 10.8, "B": 5.5, "N": 22.8}}, "structure": {"cell": {"a": 16.077, "b": 6.252, "c": 11.317, "beta": 129.49}, "sites": [["C", "8f", 0.0898, 0.2259, 0.2206], ["C", "8f", 0.1661, 0.2349, 0.1962], ["H", "8f", 0.0119, 0.1267, 0.6249], ["H", "8f", 0.0673, 0.3694, 0.5217], ["H", "8f", 0.1216, 0.4223, 0.8314], ["H", "8f", 0.1985, 0.0749, 0.4761], ["B", "8f", 0.0096, 0.0311, 0.1799], ["B", "8f", 0.0335, 0.3052, 0.4005], ["B", "8f", 0.0701, 0.4199, 0.2939], ["B", "8f", 0.113, 0.1437, 0.374], ["N", "8f", 0.2279, 0.2516, 0.1763]], "relaxed_in": "r²SCAN+rVV10", "starting_structure": "a measured one from the Crystallography Open Database"}, "ground_state": {"method": "r²SCAN+rVV10", "program": "our DFT code", "energy_above_hull_meV_per_atom": 450, "magnetic_order": "none"}, "notes_on_the_results": {"notes": ["The remaining notes are on the crystal's structure and ground state.", "Its volume ends 7% smaller than in the measured structure from which it began. The calculation leaves out thermal and zero-point expansion."]}, "run_times": {"this_property": ["Our DFT code, r²SCAN+rVV10 single point with Bader charges (44 atoms, 96 k-points): 43 s on 16 vCPUs (Intel Xeon)."]}}